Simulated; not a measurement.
{"formula": "WMnB2", "space_group": "Amm2", "property": "magnetic moments under pressure", "method": {"name": "r²SCAN, from cells of slightly less and more volume with the shape and atoms relaxed, at 0 K", "program": "dft", "known_error": "In our tests of r²SCAN on three strongly magnetic metals, the net moment's fall with pressure was within 12% of the measured one in two of them, but three times too small in YFe₂, and in 29 crystals whose d ln m/d ln V was 1 or more, another meta-GGA found no magnetic order in half, and typically differed by a factor of two in the rest."}, "notes": ["The values leave out spin–orbit coupling.", "The remaining notes are on the crystal's structure and ground state.", "r²SCAN can give a metal moments that are too large, or that the real one lacks, and can choose the wrong order."], "values": {"log_moment_slope_with_log_volume": 1.51, "hydrostatic_bulk_modulus_GPa": 275}, "structure": {"cell": {"a": 3.016, "b": 3.127, "c": 8.11}, "sites": [["W", "2a", 0, 0, 0], ["Mn", "2b", 0.5, 0, 0.2886], ["B", "2a", 0, 0, 0.7128], ["B", "2b", 0.5, 0, 0.5857]], "relaxed_in": "r²SCAN", "starting_structure": "a calculated one, made by putting other elements into a structure from the Materials Project or the Crystallography Open Database and relaxing it with the learned potential PET-OMat"}, "ground_state": {"method": "r²SCAN", "program": "dft", "energy_above_hull_meV_per_atom": 0, "magnetic_order": "antiferromagnetic"}, "notes_on_the_results": {"notes": ["With 2% less and more volume (steps of 0.02 in ln V), and the shape and atoms relaxed, in the same magnetic order, the pressure changes by +5.75 and −5.25 GPa, which is a bulk modulus of 275 GPa. Each 1% of volume changes a by 0.33%, b by 0.36% and c by 0.31%.", "The integral of the spin density's size, which is 0.79 μB per atom, changes by −3.05% when squeezed and by +3.00% when stretched, so d ln m/d ln V is 1.51."]}, "run_times": {"this_property": ["r²SCAN relaxation in a fixed cell, 6 runs (8 atoms, 1,152 k-points, spin-polarised): from 18 s (2 steps) to 30 s (4 steps) on 16 vCPUs (AMD EPYC), summing to 2.4 min."]}}